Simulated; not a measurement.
{"formula": "MnCo2NiGa4", "space_group": "R-3m", "property": "magnetocrystalline anisotropy and orbital moments", "method": {"name": "r²SCAN with spin–orbit coupling, in the projected form, by second variation, summed by tetrahedra", "program": "dft", "known_error": "On 20 ferromagnetic metals in our tests, given their measured structures and orders, it had the measured easy direction for 16 and the anisotropy constant within a factor of two for 10, but another order can reverse its sign. r²SCAN has no unique form for spins that can tilt. On 60 random magnets with small cells, in the DFT code but with smearing, older PAW data and coarser k-meshes, the spin–orbit part in its multicollinear form, which we trust less, differed from the projected form's by a median of 21%, and had the other sign for 6. In the projected form, second variation came within 10% of self-consistent runs for 56 of the 58 of those that had both."}, "notes": ["The anisotropy is for 0 K, and includes the dipolar energy. We haven't tested the orbital moments against measurements.", "An element's sites are numbered as they come in the structure.", "The remaining notes are on the crystal's structure and ground state.", "r²SCAN puts the magnetic metals Cr, Fe and Co too low in energy beside many of their compounds, so one that has been made can seem unstable, most of all where that element is among its competing phases.", "A non-collinear magnetic order, of which none was calculated, may be lower.", "r²SCAN can give a metal moments that are too large, or that the real one lacks, and can choose the wrong order."], "values": {"anisotropy_constant_MJ_per_m3": -0.4, "anisotropy_energy_meV_per_magnetic_atom": -0.082, "easy_plane_at_right_angles_to": "c", "direction_is_clear_of_the_k_point_error": true, "field_that_turns_it_out_of_the_plane_T": 1.5, "spin_magnetisation_T": 0.66, "orbital_moments_μB": {"spins along c": {"Mn": 0.019, "Co": 0.053, "Ni": 0.013, "Ga1": -0.002, "Ga2": -0.003}, "spins along a": {"Mn": 0.021, "Co": 0.057, "Ni": 0.014, "Ga1": -0.003, "Ga2": -0.001}}}, "structure": {"cell": {"a": 4.11, "c": 20.354}, "sites": [["Mn", "3a", 0, 0, 0], ["Co", "6c", 0, 0, 0.2516], ["Ni", "3b", 0, 0, 0.5], ["Ga", "6c", 0, 0, 0.1282], ["Ga", "6c", 0, 0, 0.3792]], "relaxed_in": "r²SCAN", "starting_structure": "a calculated one from the Alexandria database"}, "ground_state": {"method": "r²SCAN", "program": "dft", "energy_above_hull_meV_per_atom": 102, "magnetic_order": "ferromagnetic"}, "notes_on_the_results": {"notes": ["Spin–orbit coupling is added to the collinear state by second variation. In r²SCAN the spin moments within atomic spheres are Mn 3.42, Co 1.09, Ni 0.29, Ga2 −0.04 μB. The magnetic atoms are taken to be those of Mn and Co.", "The spins lie in the plane at right angles to c. Along c they cost 0.082 meV per magnetic atom more, so K = −0.395 MJ/m³, to within about 0.018 from the k-points and how they are summed.", "In meV per magnetic atom, the energy along a less that along c is made of −0.071 from spin–orbit coupling in second variation with smearing, −0.001 from removing the smearing and −0.010 from the dipolar fields between the atoms (without a sample's shape). Half the change in each element's spin–orbit energy is Mn −0.019, Co −0.030, Ni −0.019, Ga −0.002. That splits what two elements cause together equally between them, and would add up to the first part if second order were exact.", "Orbital moments are means over a site's atoms, projected on orthogonalised (Löwdin) atomic orbitals, in second variation, and positive where parallel to the atom's spin.", "As a magnet it has no easy axis, and so no magnetic hardness.", "The dipolar part is summed over the spin density of the run without spin–orbit coupling. It leaves out each atom's field on itself, taking an atom to be all the points that lie nearest to it.", "In its projected form, r²SCAN sees the spin density only along the direction that is being tested, so a tilt of the spins away from that direction has no exchange field.", "The finest k-mesh has 3,200 points. The directions' energies are summed on it by tetrahedra, which have no smearing but converge more slowly with the k-mesh. The density, the spin and orbital moments and the elements' shares have a Gaussian smearing of 0.1 eV. The PAW data and the cutoff, of 561 eV, are the defaults of the DFT code."]}, "run_times": {"this_property": ["r²SCAN single point (8 atoms, 400 k-points, spin-polarised): 26 s on 4 vCPUs (Intel Xeon).", "NumPy and SciPy, dipolar sum over the spin density: 6 s on 4 vCPUs (Intel Xeon).", "r²SCAN single point with force-theorem magnetic anisotropy, continued from the converged state (8 atoms, 400 k-points, 3,200-point k-mesh for the non-self-consistent bands, spin-polarised): 3.4 min on 4 vCPUs (Intel Xeon).", "Together these used 16 vCPU-minutes."]}}